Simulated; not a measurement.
{"formula": "Nd2MoC2", "space_group": "P4_2/mnm", "property": "Bader charges", "method": {"name": "r²SCAN, with Bader's analysis of the density", "program": "our DFT code", "known_error": "In our tests on ten compounds of lanthanides with 4f in the core, our DFT code's charge on the lanthanide was 0.03 to 0.08 e higher than VASP's, and no other element's differed by more."}, "notes": ["Sites are numbered by element in the order of the structure's list, and are given only where an element's atoms differ by 0.05 e or more.", "A Bader charge is not an oxidation state: in a salt it's usually smaller, and in an alloy it also counts how the atoms share the space.", "Our own script averages the atoms' charges, and gives any maximum of the density on a bond between two like atoms of a non-metal or metalloid to those atoms.", "Electrons between the atoms, as in an electride, count as an atom's unless the density has a maximum there.", "The remaining notes are on the crystal's structure and ground state.", "Nd is calculated as trivalent, with its 4f electrons held in the core, so their moment and levels are left out. Its PAW file is pslibrary's, regenerated with an added f projector that was set by agreement with VASP."], "structure": {"cell": {"a": 5.831, "c": 10.368}, "sites": [["Nd", "8j", 0.1974, 0.1974, 0.3445], ["Mo", "4f", 0.1755, 0.1755, 0], ["C", "4c", 0, 0.5, 0], ["C", "4e", 0, 0, 0.1431]], "relaxed_in": "r²SCAN", "starting_structure": "a calculated one from the Materials Project"}, "values": {"mean_charges_e": {"Nd": 1.31, "Mo": 0.8, "C": -1.72}, "charges_of_unlike_sites_e": {"C1": -1.78, "C2": -1.66}, "mean_basin_volumes_Å3": {"Nd": 20.6, "Mo": 17.6, "C": 14.6}}, "ground_state": {"method": "r²SCAN", "program": "our DFT code", "energy_above_hull_meV_per_atom": 0, "magnetic_order_without_4f_moments": "none"}, "run_times": {"this_property": ["Our DFT code, r²SCAN single point with Bader charges (20 atoms, 294 k-points): 22 s on 16 vCPUs (AMD EPYC)."]}}